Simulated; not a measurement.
{"capacitor": "A film of polar (Pca2₁) Hf₀.₅Zr₀.₅O₂ (001), 8 cation planes thick, at the polar bulk's lattice, between W(110) electrodes, with 1/2 O removed and 1/2 F added for each outermost cation at the top face", "model": "It's a periodic stack at 0 K, which starts as one domain with abrupt, coherent interfaces, though the search may move their outermost anions. One slab of the electrode joins the film's top to the next image's bottom, which shorts the capacitor. The cell's area is 79.2 Å², each plane has 6 of the film's cations, and the electrodes are strained onto it. The alloy is one ordered arrangement, with the same composition in every layer, so its gap can differ from a random alloy's. Unless a change is named, the film starts stoichiometric, with each face ending in half of a plane of O, one for each outermost cation. Polarisation is counted from the cubic fluorite's, with every O kept between its two planes of cations.", "method": "Plane-wave PAW DFT in VASP 6.6.1 at 520 eV, with 2 irreducible k-points, Gaussian smearing of 0.15 eV and no spin. For each face the learned potential PET-MAD proposed structures, from a basin-hopping search of the registry and the outermost atoms' places, at one orientation of the electrode. Where it found several low ones, they were ranked by three DFT steps each, in a film of 6 cation planes whose middle was held as in the bulk. The whole stack's atoms and its third cell vector were then relaxed in r²SCAN+rVV10, with PET-MAD proposing the steps. Every other method is a single point on that structure. A barrier is the distance from the Fermi level to the film's band edge, extrapolated to its outermost cations along the straight line of the electrostatic potential at its middle's atoms, whose slope is the field. In a polar (001) fluorite that line is fitted with a tail from each face, which falls to 31% a plane, so its field is the one that the middle would have without the faces' distortions. r²SCAN+rVV10's edges are those of a crystal that repeats the film's middle, on a Γ-centred mesh and without spin–orbit coupling. Each other method's edges are those, moved by its difference from r²SCAN+rVV10 in the bulk. r²SCAN+rVV10, PBEsol, LDA and RPBE, whose gaps are too small, are each self-consistent in the whole stack, as is TASK, whose gap is wider. The values with HSE06's edges keep r²SCAN+rVV10's potential and Fermi level in the stack. The polarisation is the Berry phase of the crystal that repeats the middle, and the displacement field adds the electrons' response to the film's field, by PBEsol's optical permittivity. A layer's offset is null where it lacks a fifth or more of the bulk's anions. A contact is a pair within 1.2 times the sum of its covalent radii, and isn't a bond where anions lie between two metals.", "known_errors": "These ideal interfaces miss our marks against measured ones, which are rough, oxidised and full of defects. Our 52 barriers with HSE06's edges are a mean of 0.6 eV (28%) off, counting three that we couldn't calculate as wholly wrong, and their changes between electrodes 0.47 eV (94%), with 71% of signs right. In GaN the Fermi level always came out too near the valence band, by up to 1.2 eV. In our own tests, HSE06 in the whole stack differed from its edges alone by a mean of 0.15 eV, and by up to 0.7 (25%). An electrode twice as thick moved two stacks' barriers by up to 0.07 eV (3%), and Quantum ESPRESSO matched VASP's PBEsol barriers to a mean of 0.01 eV (under 1%). The barriers' changes on switching also miss our mark. Eight are a mean of 0.7 eV (130%) from measured ones, which is worse than guessing no change. SrRuO₃'s screening length on BaTiO₃ is 2.1 and 3.4 times two measured ones. An electrode twice as thick moved two stacks' changes by 0.05 eV (14 and 10%). The four built-in voltages that we checked against measurements were a mean of 1.3 V (about 190%) off, and two had the wrong sign. These energies have no measured values to be checked against. Faces of nearly the same energy can have very different barriers, and the search can miss a lower one. Between HfO₂, Hf₀.₅Zr₀.₅O₂ and ZrO₂ on one electrode, beyond the usual shift between those films, 30% of the barriers differed by over 0.25 eV (14% of their mean), and the worst by 2.5 eV, which can reverse the change on switching. So such a difference may come from the face that was found, and not from the film or electrode.", "numerical_checks": {"polarised_upwards": "The relaxation took 7 DFT points, and left a largest force of 0.043 eV/Å. With the faces' tails fitted, r²SCAN+rVV10's voltage across the film, as the top's barrier less the bottom's, is 0.36 V, where a plain line gives 0.12. A single point with spin ended with no moment over 0.05 µB. A finer k-mesh moves PBEsol's barriers by up to 0.011 eV (0.3% of its gap), and the voltage across the film from 0.318 to 0.308 V (by 3%).", "polarised_downwards": "The relaxation took 7 DFT points, and left a largest force of 0.030 eV/Å. With the faces' tails fitted, r²SCAN+rVV10's voltage across the film, as the top's barrier less the bottom's, is -0.69 V, where a plain line gives -0.50. A single point with spin ended with no moment over 0.05 µB. A finer k-mesh moves PBEsol's barriers by up to 0.032 eV (0.8% of its gap), and the voltage across the film from -0.646 to -0.631 V (by 2%)."}, "the_film's_bulk": {"lattice": "stress-free", "atoms_in_its_cell": 12, "that_cell's_r²SCAN+rVV10_edges_A": [5.245, 5.035, 5.057], "angles_deg": [90.0, 90.0, 90.0], "gaps_eV": {"r²SCAN+rVV10": 4.59, "PBEsol": 4.03, "LDA": 3.97, "RPBE": 4.14, "TASK": 5.33, "HSE06": 5.75}, "the_polar_phase's_r²SCAN+rVV10_polarisation_across_the_film_uC_per_cm2": 54.7, "its_PBEsol_optical_permittivity": 5.22}, "the_electrodes": {"crystal": "bcc W", "face": "W(110)", "r²SCAN+rVV10_bulk_a_b_c_A": [3.153, 3.153, 3.153], "principal_strains_to_fit_the_film_percent": [2.1, 0.3], "atomic_planes": 5, "atoms_in_its_first_plane": {"W": 11}}, "on_switching": {"about": "Each polarity has its own lowest interfaces, so these include any change in their bonding or registry, which a real electrode may not follow. The effective screening length is ε₀ times the barrier's change over the displacement field's, and is negative where that bonding outweighs the imperfect screening.", "the_bottom_electrode": {"electron_barrier_with_the_polarisation_pointing_away_less_towards_it_eV": {"r²SCAN+rVV10": -0.46, "PBEsol": -0.42, "LDA": -0.42, "RPBE": -0.44, "TASK": -0.49, "the_methods_agree_in_sign": "yes", "PBEsol_on_a_finer_k-mesh": -0.43}, "r²SCAN+rVV10_effective_screening_length_A": -0.033}, "the_top_electrode": {"electron_barrier_with_the_polarisation_pointing_away_less_towards_it_eV": {"r²SCAN+rVV10": -0.59, "PBEsol": -0.54, "LDA": -0.53, "RPBE": -0.56, "TASK": -0.65, "the_methods_agree_in_sign": "yes", "PBEsol_on_a_finer_k-mesh": -0.51}, "r²SCAN+rVV10_effective_screening_length_A": -0.043}, "built-in_voltage_as_the_top's_electron_barrier_less_the_bottom's_interpolated_to_no_displacement_field_V": {"r²SCAN+rVV10": -0.15, "PBEsol": -0.15, "LDA": -0.15, "RPBE": -0.15, "TASK": -0.15, "the_methods_agree_in_sign": "yes"}, "mean_of_the_two_electron_barriers_upwards_less_downwards_eV": {"r²SCAN+rVV10": 0.07, "PBEsol": 0.06, "LDA": 0.06, "RPBE": 0.06, "TASK": 0.08, "the_methods_agree_in_sign": "yes"}, "energy_polarised_upwards_less_downwards_J_per_m2": {"r²SCAN+rVV10": -0.13, "PBEsol": -0.14, "LDA": -0.15, "RPBE": -0.05, "the_methods_agree_in_sign": "yes", "PBEsol_on_a_finer_k-mesh": -0.15}, "r²SCAN+rVV10_voltage_on_the_top_electrode_that_would_make_both_equally_stable_to_first_order_V": 0.11}, "what_the_change_does": {"about": "These are against the same capacitor with no change. The changed face was searched afresh, so they include any change in its reconstruction or registry, which can outweigh a small change's own effect. The O goes to O₂ and the F comes from F₂ at 0 K, with no zero-point energy or correction of the molecule's binding.", "without_the_change": "It stays polar, with 107% of the bulk's polarisation across its middle.", "polarised_upwards": {"outcome": "It stays polar, with 105% of the bulk's polarisation across its middle.", "shift_of_the_top's_electron_barrier_eV": {"r²SCAN+rVV10": -0.12, "PBEsol": -0.12, "LDA": -0.13, "RPBE": -0.12, "TASK": -0.11, "the_methods_agree_in_sign": "yes"}, "energy_of_the_change_eV_for_each_atom_replaced": {"r²SCAN+rVV10": 0.21, "PBEsol": 0.41, "LDA": 0.47, "RPBE": 0.28, "the_methods_agree_in_sign": "yes", "PBEsol_on_a_finer_k-mesh": 0.41}}, "polarised_downwards": {"outcome": "It stays polar, with 112% of the bulk's polarisation across its middle.", "shift_of_the_top's_electron_barrier_eV": {"r²SCAN+rVV10": -0.23, "PBEsol": -0.22, "LDA": -0.23, "RPBE": -0.22, "TASK": -0.25, "the_methods_agree_in_sign": "yes"}, "energy_of_the_change_eV_for_each_atom_replaced": {"r²SCAN+rVV10": 0.43, "PBEsol": 0.63, "LDA": 0.71, "RPBE": 0.37, "the_methods_agree_in_sign": "yes", "PBEsol_on_a_finer_k-mesh": 0.65}}}, "polarised_upwards": {"outcome": "It stays polar, with 105% of the bulk's polarisation across its middle.", "between_the_outermost_cation_planes_A": 17.62, "barriers_at_the_bottom_and_top_eV": {"HSE06's edges on r²SCAN+rVV10's line-up": {"for_electrons": [1.98, 2.34], "for_holes": [3.79, 3.43]}, "r²SCAN+rVV10": {"for_electrons": [1.56, 1.92], "for_holes": [3.05, 2.69]}, "PBEsol": {"for_electrons": [1.3, 1.62], "for_holes": [2.74, 2.43]}, "LDA": {"for_electrons": [1.25, 1.55], "for_holes": [2.75, 2.44]}, "RPBE": {"for_electrons": [1.37, 1.7], "for_holes": [2.79, 2.46]}, "TASK": {"for_electrons": [1.88, 2.28], "for_holes": [3.46, 3.06]}, "PBEsol_on_a_finer_k-mesh": {"for_electrons": [1.31, 1.62], "for_holes": [2.73, 2.43]}}, "upward_field_in_the_film_MV_per_cm": {"r²SCAN+rVV10": 2.0, "PBEsol": 1.8, "LDA": 1.7, "RPBE": 1.9, "TASK": 2.3}, "r²SCAN+rVV10_in_the_middle": {"upward_polarisation_of_its_structure_at_no_field_uC_per_cm2": 57.6, "upward_displacement_field_uC_per_cm2": 58.6, "strain_across_the_film_percent": -0.3}, "r²SCAN+rVV10_cation_planes_from_the_bottom": {"height_A": [0.0, 2.5, 5.04, 7.56, 10.09, 12.61, 15.1, 17.62], "cations'_offset_above_their_layer's_anions_A": [null, 0.29, 0.3, 0.3, 0.31, 0.31, 0.31, null], "that_offset_in_the_bulk_A": [0.29, 0.29, 0.29, 0.29, 0.29, 0.29, 0.29, 0.29], "states_at_the_Fermi_level_per_eV_and_cation": [0.09, 0.005, 0.00027, 2.1e-05, 4.8e-05, 0.0006, 0.0084, 0.24], "cations'_mean_Bader_charge_e": [2.45, 2.67, 2.67, 2.67, 2.67, 2.67, 2.66, 2.23]}, "r²SCAN+rVV10_interfaces": {"bottom": {"outermost_cations_to_the_electrode's_first_plane_A": 2.8, "that_plane's_buckling_A": 0.22, "outermost_non-metals'_heights_beyond_those_cations_A": {"O": [1.14, 1.2, 1.22, 1.38, 1.38, 1.49]}, "contacts_from_the_film_to_the_electrode": [{"pair": "O–W", "per_nm2": 18.9, "shortest_and_mean_A": [2.06, 2.18]}, {"pair": "Zr–W", "per_nm2": 13.9, "shortest_and_mean_A": [2.95, 3.41]}, {"pair": "Hf–W", "per_nm2": 15.1, "shortest_and_mean_A": [2.95, 3.52]}], "Bader_charge_of_the_electrode's_nearer_half_e_per_nm2": 3.23, "outermost_non-metals'_mean_Bader_charges_e": {"O": -1.26}, "search": "PET-MAD relaxed 192 structures, and DFT tried 4. In J/m² over the chosen one they had 0.00, 0.04, 0.20, 0.16 in r²SCAN+rVV10, roughly, and 0.00, 0.04, 0.13, 0.14 on PET-MAD."}, "top": {"outermost_cations_to_the_electrode's_first_plane_A": 2.57, "that_plane's_buckling_A": 0.31, "outermost_non-metals'_heights_beyond_those_cations_A": {"F": [0.08, 0.15, 0.43], "O": [0.28, 0.39, 0.44]}, "contacts_from_the_film_to_the_electrode": [{"pair": "O–W", "per_nm2": 3.8, "shortest_and_mean_A": [2.04, 2.09]}, {"pair": "F–W", "per_nm2": 3.8, "shortest_and_mean_A": [2.2, 2.42]}, {"pair": "Zr–W", "per_nm2": 17.7, "shortest_and_mean_A": [2.81, 3.39]}, {"pair": "Hf–W", "per_nm2": 16.4, "shortest_and_mean_A": [2.83, 3.36]}], "Bader_charge_of_the_electrode's_nearer_half_e_per_nm2": -1.42, "outermost_non-metals'_mean_Bader_charges_e": {"F": -0.81, "O": -1.26}, "search": "PET-MAD relaxed 192 structures, and DFT tried 4. In J/m² over the chosen one they had 0.00, 0.08, 0.09, 0.11 in r²SCAN+rVV10, roughly, and 0.00, 0.07, 0.09, 0.11 on PET-MAD."}}, "r²SCAN+rVV10_structure": {"formula": "O93Hf24Zr24F3W55", "cell_A": [[5.245, 0.0, 0.0], [0.005, 15.105, 0.0], [2.34, 4.838, 31.769]], "only_these_atoms_are_printed": "those from 0.7 Å inside the outermost cations' planes to 3.7 Å outside", "atoms_x_y_z_A": "W 3.42 3.07 -2.91; W 0.65 4.58 -2.91; W 2.12 11.36 -2.91; W 4.94 10.05 -2.85; W 3.89 0.51 -2.84; W 1.53 14.27 -2.75; W 2.46 8.53 -2.75; W 0.98 1.78 -2.74; W 2.99 5.83 -2.72; W 0.02 7.14 -2.70; W 4.39 12.68 -2.69; O 1.35 9.99 -1.49; O 4.19 8.73 -1.38; O 3.36 14.20 -1.38; O 0.67 3.35 -1.22; O 3.27 4.24 -1.20; O 0.58 13.38 -1.14; Hf 5.03 4.91 -0.04; Zr 2.43 12.67 -0.04; Zr 2.40 2.61 -0.03; Hf 5.06 15.05 -0.01; Zr 2.53 7.54 0.03; Hf 5.10 10.02 0.10; O 0.76 6.61 0.62; O 3.38 11.00 0.66; O 3.37 0.94 0.68; Hf 0.01 7.63 17.56; Zr 2.69 10.08 17.56; Hf 0.29 12.75 17.62; Hf 0.09 2.72 17.63; Zr 2.80 4.82 17.63; Zr 2.90 14.91 17.69; F 1.99 1.82 17.70; F 4.87 10.77 17.76; O 2.21 12.02 17.90; O 4.50 0.97 18.01; F 0.97 5.83 18.05; O 3.56 6.64 18.06; W 2.41 12.19 20.01; W 3.52 6.70 20.10; W 4.40 1.12 20.10; W 1.03 5.21 20.16; W 3.98 3.86 20.17; W 1.65 2.49 20.18; W 5.24 10.76 20.20; W 4.78 13.49 20.24; W 2.93 9.38 20.27; W 0.59 8.06 20.32; W 1.90 14.84 20.32"}}, "polarised_downwards": {"outcome": "It stays polar, with 112% of the bulk's polarisation across its middle.", "between_the_outermost_cation_planes_A": 17.6, "barriers_at_the_bottom_and_top_eV": {"HSE06's edges on r²SCAN+rVV10's line-up": {"for_electrons": [2.44, 1.75], "for_holes": [3.34, 4.02]}, "r²SCAN+rVV10": {"for_electrons": [2.02, 1.33], "for_holes": [2.6, 3.29]}, "PBEsol": {"for_electrons": [1.72, 1.08], "for_holes": [2.33, 2.97]}, "LDA": {"for_electrons": [1.67, 1.02], "for_holes": [2.33, 2.98]}, "RPBE": {"for_electrons": [1.8, 1.14], "for_holes": [2.36, 3.02]}, "TASK": {"for_electrons": [2.38, 1.63], "for_holes": [2.97, 3.72]}, "PBEsol_on_a_finer_k-mesh": {"for_electrons": [1.74, 1.11], "for_holes": [2.31, 2.94]}}, "upward_field_in_the_film_MV_per_cm": {"r²SCAN+rVV10": -3.9, "PBEsol": -3.7, "LDA": -3.7, "RPBE": -3.8, "TASK": -4.2}, "r²SCAN+rVV10_in_the_middle": {"upward_polarisation_of_its_structure_at_no_field_uC_per_cm2": -61.1, "upward_displacement_field_uC_per_cm2": -62.9, "strain_across_the_film_percent": -0.3}, "r²SCAN+rVV10_cation_planes_from_the_bottom": {"height_A": [0.0, 2.49, 4.99, 7.51, 10.03, 12.56, 15.09, 17.6], "cations'_offset_above_their_layer's_anions_A": [null, -0.33, -0.33, -0.32, -0.32, -0.32, -0.31, null], "that_offset_in_the_bulk_A": [-0.29, -0.29, -0.29, -0.29, -0.29, -0.29, -0.29, -0.29], "states_at_the_Fermi_level_per_eV_and_cation": [0.21, 0.0083, 0.00059, 5.4e-05, 2.2e-05, 0.00028, 0.0037, 0.075], "cations'_mean_Bader_charge_e": [2.28, 2.66, 2.67, 2.67, 2.67, 2.67, 2.67, 2.46]}, "r²SCAN+rVV10_interfaces": {"bottom": {"outermost_cations_to_the_electrode's_first_plane_A": 2.54, "that_plane's_buckling_A": 0.35, "outermost_non-metals'_heights_beyond_those_cations_A": {"O": [0.28, 0.33, 0.41, 0.44, 0.5, 0.89]}, "contacts_from_the_film_to_the_electrode": [{"pair": "O–W", "per_nm2": 8.8, "shortest_and_mean_A": [2.03, 2.1]}, {"pair": "Zr–W", "per_nm2": 15.1, "shortest_and_mean_A": [2.81, 3.25]}, {"pair": "Hf–W", "per_nm2": 15.1, "shortest_and_mean_A": [2.83, 3.29]}], "Bader_charge_of_the_electrode's_nearer_half_e_per_nm2": -0.13, "outermost_non-metals'_mean_Bader_charges_e": {"O": -1.26}, "search": "PET-MAD relaxed 192 structures, and DFT tried 4. In J/m² over the chosen one they had 0.00, 0.08, 0.11, 0.12 in r²SCAN+rVV10, roughly, and 0.00, 0.07, 0.09, 0.11 on PET-MAD."}, "top": {"outermost_cations_to_the_electrode's_first_plane_A": 3.0, "that_plane's_buckling_A": 0.32, "outermost_non-metals'_heights_beyond_those_cations_A": {"F": [1.05, 1.07, 1.46], "O": [1.27, 1.31, 1.31]}, "contacts_from_the_film_to_the_electrode": [{"pair": "O–W", "per_nm2": 7.6, "shortest_and_mean_A": [2.13, 2.17]}, {"pair": "F–W", "per_nm2": 5.0, "shortest_and_mean_A": [2.17, 2.19]}, {"pair": "Zr–W", "per_nm2": 11.4, "shortest_and_mean_A": [2.91, 3.46]}, {"pair": "Hf–W", "per_nm2": 11.4, "shortest_and_mean_A": [2.92, 3.53]}], "Bader_charge_of_the_electrode's_nearer_half_e_per_nm2": 1.63, "outermost_non-metals'_mean_Bader_charges_e": {"F": -0.78, "O": -1.28}, "search": "PET-MAD relaxed 192 structures, and DFT tried 4. In J/m² over the chosen one they had 0.02, 0.00, 0.01, 0.02 in r²SCAN+rVV10, roughly, and -0.00, 0.00, 0.01, 0.02 on PET-MAD."}}, "r²SCAN+rVV10_structure": {"formula": "O93Hf24Zr24F3W55", "cell_A": [[5.245, 0.0, 0.0], [0.005, 15.105, 0.0], [-1.786, 7.232, 31.916]], "only_these_atoms_are_printed": "those from 0.7 Å inside the outermost cations' planes to 3.7 Å outside", "atoms_x_y_z_A": "W 4.99 6.94 -2.74; W 2.66 5.59 -2.71; W 1.60 11.06 -2.60; W 3.72 0.08 -2.57; W 0.80 1.45 -2.57; W 3.92 12.41 -2.55; W 1.19 13.78 -2.55; W 2.05 8.27 -2.46; W 4.52 9.71 -2.42; W 0.35 4.29 -2.41; W 3.12 2.79 -2.39; O 3.77 13.82 -0.89; O 1.13 13.90 -0.50; O 1.91 8.27 -0.44; O 4.49 9.41 -0.41; O 0.50 4.27 -0.33; O 3.12 3.01 -0.28; Zr 2.42 0.25 -0.08; Zr 2.55 10.15 0.00; Hf 5.13 12.45 0.01; Hf 5.07 2.39 0.01; Zr 2.49 4.94 0.02; Hf 5.23 7.57 0.04; O 1.88 14.13 16.91; O 4.52 13.42 17.00; O 4.54 3.39 17.01; Hf 0.17 10.20 17.38; Zr 2.79 7.44 17.57; Hf 0.22 15.09 17.62; Zr 2.75 2.43 17.66; Zr 2.72 12.49 17.67; Hf 0.29 5.01 17.69; F 4.63 6.63 18.65; F 3.84 10.85 18.67; O 1.22 11.36 18.87; O 1.92 6.02 18.91; O 1.55 1.13 18.91; F 0.25 8.95 19.06; W 2.19 4.53 20.44; W 0.95 12.83 20.47; W 2.73 1.90 20.52; W 0.40 0.34 20.52; W 5.06 3.30 20.52; W 3.32 14.07 20.56; W 1.31 10.08 20.65; W 1.92 7.32 20.66; W 4.62 5.89 20.70; W 3.75 11.45 20.75; W 4.13 8.63 20.76"}}, "run_times": ["r²SCAN+rVV10 relaxation of the film's bulk crystal in VASP (12 atoms): 974 s on 32 vCPUs (AMD EPYC).", "r²SCAN+rVV10, PBEsol, LDA, RPBE, TASK band edges of the film's bulk crystal in VASP (12 atoms): 110 s on 32 vCPUs (AMD EPYC).", "HSE06 band edges of the film's bulk crystal in VASP (12 atoms): 2,856 s on 32 vCPUs (AMD EPYC).", "r²SCAN+rVV10 Berry phases and PBEsol optical permittivity of the film's bulk crystal in VASP (12 atoms): 1,084 s on 32 vCPUs (AMD EPYC).", "r²SCAN+rVV10 relaxation of an electrode's bulk crystal in VASP (2 atoms): 181 s on 16 vCPUs (AMD EPYC).", "r²SCAN+rVV10 relaxation and single points of a molecule in VASP, 2 runs (2 atoms): 257 to 313 s each on 16 vCPUs (AMD EPYC).", "search for an interface's structure with the learned potential PET-MAD, 4 runs (127 atoms): 578 to 894 s each on 32 vCPUs (AMD EPYC, Intel Xeon).", "first relaxation of a capacitor with the learned potential PET-MAD, 18 runs (163 to 199 atoms): 20 to 74 s each on 8 vCPUs (AMD EPYC, Intel Xeon).", "r²SCAN+rVV10 relaxation of a capacitor in VASP, with steps from PET-MAD, 18 runs (163 to 199 atoms): 1,349 to 5,191 s each on 32 vCPUs (AMD EPYC, Intel Xeon).", "r²SCAN+rVV10 single point of a capacitor in VASP, with Bader charges by critic2, 3 runs (199 atoms): 1,132 to 2,611 s each on 32 vCPUs (AMD EPYC, Intel Xeon).", "PBEsol, LDA, RPBE single points of a capacitor in VASP, 3 runs (199 atoms): 1,621 to 1,692 s each on 32 vCPUs (AMD EPYC, Intel Xeon).", "PBEsol single point of a capacitor in VASP, 3 runs (199 atoms): 1,195 to 2,415 s each on 32 vCPUs (AMD EPYC, Intel Xeon).", "r²SCAN+rVV10 single point of a capacitor with spin in VASP, 3 runs (199 atoms): 2,469 to 3,982 s each on 32 vCPUs (AMD EPYC, Intel Xeon).", "TASK single point of a capacitor in VASP, 3 runs (199 atoms): 1,212 to 2,115 s each on 32 vCPUs (AMD EPYC).", "r²SCAN+rVV10 band edges and Berry phase of a crystal that repeats the film's middle in VASP, 3 runs (12 atoms): 60 to 110 s each on 32 vCPUs (AMD EPYC, Intel Xeon).", "tighter r²SCAN+rVV10 single point of a capacitor with spin in VASP (199 atoms): 4,264 s on 32 vCPUs (AMD EPYC)."]}